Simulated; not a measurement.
{"formula": "Sc4PtAgAu2", "space_group": "R-3m", "property": "Mössbauer parameters", "of": {"nucleus": "197Au"}, "method": {"name": "r²SCAN", "program": "dft", "known_error": "Those of linear gold(I) were 11 to 38% too small, and those of square-planar gold(III) up to 1.9 mm/s off, most of all where the measured one is near zero."}, "notes": ["Spin–orbit coupling is left out, which can move the gradients at and beside Pt and Au. In our tests it moved some heavy elements' by next to nothing, and Bi's in Bi₂Se₃ by over half.", "The line was fitted to shifts from −1.47 to +2.45 mm/s, so one outside that range may be further off."], "values": {"sites": {"Au": {"isomer_shift_mm_per_s": null, "quadrupole_splitting_mm_per_s": 0.28, "Vzz_1e21_V_per_m2": 2.61, "asymmetry": 0, "Vzz_axis": "along c (towards a neighbouring Sc)"}}}, "structure": {"cell": {"a": 4.756, "c": 23.357}, "sites": [["Sc", "6c", 0, 0, 0.1198], ["Sc", "6c", 0, 0, 0.3705], ["Pt", "3a", 0, 0, 0], ["Ag", "3b", 0, 0, 0.5], ["Au", "6c", 0, 0, 0.2422]], "relaxed_in": "r²SCAN", "starting_structure": "a calculated one from the Alexandria database"}, "ground_state": {"method": "r²SCAN", "program": "dft", "energy_above_hull_meV_per_atom": 5, "magnetic_order": "none"}, "notes_on_the_results": {"notes": ["The parameters are for atoms at rest. Velocities are for the γ ray of 77.3 keV. The splitting has the sign of eQVzz, for the ground level's tabulated quadrupole moment Q of +547 mb (Stone, IAEA, INDC(NDS)-0833, 2021).", "At Au the isomer shift comes out as +5.94 mm/s.", "At Au, a coarser mesh of k-points changes the quadrupole splitting by 0.02 mm/s.", "By Löwdin's projections in the DFT code, Au's d orbitals hold 9.59 electrons, and dxy + dx²−y² − (dxz + dyz)/2 − dz² is −0.01, with z along the axis of Vzz. These counts move charge from anions to cations, so they compare only between sites with like neighbours, and to about 0.03 electron. A positive imbalance makes Vzz more positive, but uneven p orbitals, which aren't counted, often outweigh it.", "The isomer shift is against a source in Pt, from the density at the nucleus by a straight line that is fitted to the measured shifts of 12 sites. It misses those by nearly a fifth of their range, so the shift isn't given as a value."]}, "run_times": {"this_property": ["r²SCAN single point with electric field gradients (8 atoms, 2,916 k-points): 57 s on 4 vCPUs (Intel Xeon).", "r²SCAN single point with electric field gradients on a coarser k-mesh as a check (8 atoms, 1,323 k-points): 72 s on 4 vCPUs (Intel Xeon).", "r²SCAN single point (8 atoms, 784 k-points): 25 s on 4 vCPUs (AMD EPYC).", "Together these used 10 vCPU-minutes."]}}